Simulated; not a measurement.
{"formula": "AgSbO3", "space_group": "Fd-3m", "property": "relaxed structure and ground state", "method": {"name": "vdW-DF2", "program": "VASP 6.6.1", "in_general": "The crystal is relaxed with density functional theory in VASP, a plane-wave PAW code, using vdW-DF2, a nonlocal van der Waals functional, with spin. DFT starts from a learned potential's guess (PET-MAD or PET-OMat) where that lies near the starting structure, and from the starting structure too where the guess goes far. A few collinear magnetic orders are tried wherever a moment survives, and the relaxation keeps the starting symmetry unless such an order lowers it. All this is at 0 K, for perfectly ordered crystals, without zero-point energy, spin–orbit coupling or a Hubbard U. VASP gives the energies, forces and stresses, and our own optimiser moves the atoms and the cell, with the stress corrected for the finite cutoff."}, "structure": {"origin_choice": 2, "cell": {"a": 10.624}, "sites": [["Ag", "16c", 0, 0, 0], ["Sb", "16d", 0.5, 0.5, 0.5], ["O", "48f", 0.4246, 0.125, 0.125]], "relaxed_in": "vdW-DF2", "starting_structure": "a measured one from the Crystallography Open Database", "before_relaxation": {"space_group": "Fd-3m", "origin_choice": 2, "cell": {"a": 10.244}, "sites": [["Ag", "16c", 0, 0, 0], ["Sb", "16d", 0.5, 0.5, 0.5], ["O", "48f", 0.426, 0.125, 0.125]]}}, "values": {"volume_Å3_per_atom": 14.99, "density_g_per_cm3": 6.15, "formation_energy_eV_per_atom": -1.089, "band_gap_eV": 0.0, "magnetic_order": "none"}, "measured": ["Measured at 298 K: a = 10.244 Å (Laurita et al., Inorganic Chemistry, 2013; COD 4336321). The relaxed volume is 11.6% larger. In the measured cell, the relaxed fractional coordinates put every atom within 0.02 Å of its measured place."], "notes_on_the_results": {"notes": ["Relaxed AgSbO₃: space group Fd-3m, 20 atoms in the primitive cell, 14.99 Å³ per atom, 6.15 g/cm³", "Neighbours: Ag has 6 O at 2.64 Å. Sb has 6 O at 2.04 Å [SbO₆ octahedron, angles 85 to 95°]. O has 2 Sb at 2.04 Å (134° apart) and 2 Ag at 2.64 Å. The shortest Ag–Ag distance is 3.76 Å, Ag–Sb 3.76 Å and Sb–Sb 3.76 Å.", "Formation energy: −1.089 eV per atom, from fcc Ag (space group Fm-3m), rhombohedral Sb (space group R-3m) and O₂ molecules.", "Magnetism: no moments. No lower state came from starting with parallel or opposed spins.", "Band gap (vdW-DF2): none, or under 0.05 eV, as the valence and conduction bands touch or nearly do. The density of states at the Fermi level, averaged over about 0.1 eV, is 0.05 per eV per atom."]}, "run_times": {"this_calculation": ["VASP, vdW-DF2 single point, 6 runs (light settings): from 36 s (20 atoms, 16 k-points, spin-polarised) to 11 min (40 atoms, 32 k-points, spin-polarised) on 32 vCPUs, summing to 26 min.", "The learned potential PET-OMat, finite-difference Hessian to precondition DFT's relaxation, 2 runs (20 atoms): 10 s each on 4 vCPUs (Intel Xeon).", "VASP, vdW-DF2 relaxation, 2 runs (20 atoms, 3 steps): 4.5 min (4×4×4 k-mesh) and 8.2 min (6×6×6 k-mesh) on 32 vCPUs.", "VASP, vdW-DF2 single point with band energies (20 atoms, 6×6×6 k-mesh, bands at 108 k-points): 8.9 min on 32 vCPUs (AMD EPYC).", "Together these used 25 vCPU-hours."]}}